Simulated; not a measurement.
{"formula": "MgSn(AsO4)2", "space_group": "C2/m", "property": "electronic permittivity and Born charges", "method": {"name": "HSE06 perturbation theory, with the ions held, on the structure from r²SCAN", "program": "dft", "known_error": "In our tests of HSE06 on 19 crystals without moments, the electronic permittivity was typically 2% from the measured one, and at worst 35% too low."}, "notes": ["The indices and the reflectance, at normal incidence, hold well below the gap and above the vibrations, and the polarisability is by Clausius and Mossotti's relation. A single permittivity is a mean over directions, and the single index and the reflectance follow from the mean electronic permittivity. The principal indices are listed lowest first, and the birefringence is their spread.", "Tensors have x along a and y in the plane of a and b, and a Born tensor is that of the atom at its site's listed position, with a row for each direction of the field. An element's sites are numbered in the structure's order.", "The structure's stability wasn't tested in HSE06.", "The values leave out spin–orbit coupling.", "The remaining notes are on the crystal's structure and ground state.", "The gap in r²SCAN is typically 20 to 30% too narrow, by our tests."], "structure": {"cell": {"a": 8.145, "b": 5.498, "c": 6.575, "beta": 91.11}, "sites": [["Mg", "2a", 0, 0, 0], ["Sn", "2c", 0, 0, 0.5], ["As", "4i", 0.35, 0, 0.2505], ["O", "4i", 0.2416, 0, 0.0391], ["O", "4i", 0.246, 0, 0.4702], ["O", "8j", 0.0246, 0.2474, 0.7403]], "relaxed_in": "r²SCAN", "starting_structure": "a calculated one, made by putting other elements into a structure from the Materials Project or the Crystallography Open Database and relaxing it with the learned potential PET-OMat"}, "values": {"electronic_permittivity": 3.12, "refractive_index": 1.77, "principal_refractive_indices": [1.741, 1.77, 1.787], "birefringence": 0.046, "reflectance_below_the_gap": 0.077, "electronic_polarisability_Å3_per_formula_unit": 14.5, "electronic_permittivity_tensor": [[3.12, 0, 0.04], [0, 3.2, 0], [0.04, 0, 3.05]], "born_charges_e": [{"site": "Mg", "mean": 2.32, "tensor": [[2.3, 0, -0.39], [0, 2.12, 0], [0.42, 0, 2.52]]}, {"site": "Sn", "mean": 4.32, "tensor": [[4.43, 0, 0.9], [0, 4.64, 0], [-0.59, 0, 3.89]]}, {"site": "As", "mean": 3.62, "tensor": [[3.62, 0, -0.43], [0, 4.0, 0], [0.36, 0, 3.23]]}, {"site": "O1", "mean": -1.5, "tensor": [[-1.72, 0, -0.23], [0, -1.16, 0], [-0.54, 0, -1.63]]}, {"site": "O2", "mean": -1.68, "tensor": [[-2.29, 0, 0.69], [0, -1.18, 0], [0.57, 0, -1.57]]}, {"site": "O3", "mean": -1.88, "tensor": [[-1.49, -0.71, -0.14], [-0.72, -2.52, -0.34], [-0.15, -0.28, -1.62]]}]}, "ground_state": {"method": "r²SCAN", "program": "dft", "energy_above_hull_meV_per_atom": 31, "magnetic_order": "none"}, "run_times": {"this_property": ["HSE06 single point (12 atoms, 36 k-points): 13 s on 16 vCPUs (Intel Xeon).", "HSE06 DFPT permittivity and Born charges with their ground state (12 atoms, 36 k-points, further k-points of its own for the field's response): 88 s on 16 vCPUs (Intel Xeon).", "Together these used 27 vCPU-minutes."]}}